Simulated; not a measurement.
{"formula": "Li2CoGaF8", "space_group": "Cmmm", "property": "effective masses", "method": {"name": "r²SCAN+U without spin–orbit coupling or phonons, as the bare bands' conductivity masses, averaged over each edge's carriers at 300 K", "program": "The DFT code and BoltzTraP2 26.3.1"}, "notes": ["A carrier's mass is the harmonic mean over directions.", "The distance to the next band is the least at one k-point, among the states within 0.1 eV of the edge.", "The masses are averaged over magnetic domains.", "The moments are held in their order, which a real crystal may have lost at 300 K. Another order, even of nearly the same energy, can halve or double a heavy mass.", "Values are capped at 50 mₑ. A heavier mass is only rough, and the interpolation's noise can make it far too light.", "These masses can depend strongly on the U, and with the same U two codes differed by a quarter in one of our tests. Real carriers in such a crystal may hop as small polarons, which are left out.", "The remaining notes are on the crystal's structure and ground state.", "In our tests on five chlorides and bromides, the gap in r²SCAN with a U was up to 1.5 eV too narrow. We have tested no fluoride, whose gap may be several eV too narrow.", "r²SCAN+U can choose the wrong magnetic order, or give one to a crystal that really has none."], "caution": "Some of these results are doubtful; see the notes after them.", "structure": {"cell": {"a": 6.301, "b": 6.601, "c": 6.027}, "sites": [["Li", "4k", 0, 0, 0.2582], ["Co", "2b", 0.5, 0, 0], ["Ga", "2c", 0.5, 0, 0.5], ["F", "4g", 0.2108, 0, 0], ["F", "4h", 0.2086, 0, 0.5], ["F", "8n", 0, 0.3096, 0.2552]], "relaxed_in": "r²SCAN+U (U = 2.3 eV on Co)", "starting_structure": "a calculated one from the Alexandria database"}, "values": {"electron_mass_mₑ": "over 50", "electron_masses_by_direction_mₑ": {"along b": "over 50", "along a": "over 50", "along c": "over 50"}, "electron_density_of_states_mass_mₑ": 26, "effective_density_of_conduction_states_at_300_K_per_cm3": 3.4e+21, "distance_to_the_next_conduction_band_of_its_spin_eV": 0.19, "hole_mass_mₑ": 15, "hole_masses_by_direction_mₑ": {"along a": 6.4, "along b": 41, "along c": 42}, "hole_density_of_states_mass_mₑ": 17, "effective_density_of_valence_states_at_300_K_per_cm3": 1.8e+21, "distance_to_the_next_valence_band_of_its_spin_eV": 0.2}, "ground_state": {"method": "r²SCAN+U", "program": "dft", "energy_above_hull_meV_per_atom": 1, "magnetic_order": "antiferromagnetic"}, "notes_on_the_results": {"notes": ["Electrons: 75 mₑ along b, 83 along a and 1500 along c, with a harmonic mean of 120. Their density-of-states mass, with all bands and valleys, is 26.2 mₑ. At the edge's own wavevector, the next band of its spin lies 0.24 eV higher. Among the states within 0.1 eV of the edge, that vertical distance falls to about 0.19 eV.", "The magnetic cell is twice as large as the crystal's primitive cell. That folds the bands, so the next band can be the same one, brought from another wavevector."], "on_the_method": {"known_error": "We have no test on magnets or on bands as narrow as its electrons' and holes', whose masses depend strongly on the functional and the U, and whose real carriers often hop as small polarons."}}, "run_times": {"this_property": ["r²SCAN+U single point with band energies, 5 runs (24 atoms, 150 k-points, spin-polarised): from 14 s (bands at 1 k-point) to 96 s (bands at 320 k-points) on 16 vCPUs, summing to 4.0 min.", "BoltzTraP2, band interpolation and Boltzmann transport (24 atoms, 14 bands, 301 irreducible k-points): 8 s on 4 vCPUs (AMD EPYC).", "Together these used 65 vCPU-minutes."]}}